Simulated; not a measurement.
{"material": "amorphous Ba₂La₂O₅ on GaN", "family": "amorphous insulators on GaN and silicon carbide", "design": {"channel": "GaN", "host": "Ba", "guest": "La", "share": 0.5, "nitrogen": 0}, "what": "one periodic stack of amorphous Ba₂La₂O₅ and GaN(0001), with two interfaces", "formula": "Ba20Ga120La20H18N120O59", "method": "Quenched from the melt with the learned potential PET-MAD, and partly relaxed in r²SCAN with the channel's inner planes held. The barriers use this stack's line-up, HSE06 edges for the channel, and dielectric-dependent PBE0 edges for the vibrating glass. The channel is two mirrored halves, whose backs are capped with hydrogen and face each other across a gap.", "check_against_measurements": {"summary": "Barriers for holes were compared with 18 photoemission values from three groups, mostly of simple oxides on GaN. A change of insulator within one group's values was 0.63 eV off, against 1.03 eV for predicting no change, but among the metal oxides alone it was hardly better than predicting no change. Barriers for electrons failed the same check (1.6 eV off, no better than no change), and oxynitrides, the interface's own dipole and the other properties are unchecked.", "properties": {"barrier for holes": {"bar": "missed, with an error in a change of 0.63 eV, where 0.5 was allowed and predicting no change gives 1.03", "least_change_taken_as_resolved": "0.65 eV"}}, "failed": {"barrier for electrons": "an error in a change of 1.63 eV, against a bar of 0.50 and 1.60 for predicting no change"}}, "known_limit": "Against 12 measured cases on GaN and SiC, ten of this method's conduction edges were within about 0.8 eV, as often high as low. MgO's was about 3 eV too low, and that of an oxide of Al and Ti 1.5 eV too high. So a change in the barrier for electrons between insulators was no better than predicting none.", "caveats": ["By our own rule, a cell is partly crystallised if its cations' strongest Bragg peak is over half a perfect crystal's. Glassy ones have 0.15 to 0.4 of it, and some lie between.", "The hybrid's gaps of these glasses can miss those of real films by about 2 eV either way. Silica's is 9.9 eV against a measured 8.9 (Afanas'ev and Stesmans, 2000), and MgO's barriers on GaN are 2.3 eV for holes and 0.1 for electrons, against a measured 1.2 and 2.8 (Supardan and colleagues, 2019)."], "against_photoemission": "This very pair wasn't compared. In the check's La₂O₃ on GaN, the barrier for holes is 0.97 eV below one group's measured value. This design may miss by another amount.", "quench_ps": 13.8, "partly_crystallised": false, "strongest_bragg_peak_of_the_cations": 0.497, "barriers_ev": {"electrons": 1.159, "holes": -0.068}, "r2scan_gap_at_one_k_point_ev": 1.362, "largest_force_left_ev_angstrom": 0.089, "structure_from_learned_potential": {"lattice_angstrom": [[9.567, 5.524, 0.0], [-9.567, 5.524, 0.0], [0.0, 0.0, 50.512]], "sites_fractional": [["Ga", 0.9978, 0.5024, 0.5567], ["Ga", 0.1698, 0.8337, 0.549], ["Ga", 0.9988, 0.9973, 0.5574], ["Ga", 0.1543, 0.3295, 0.5588], ["Ga", 0.3337, 0.6799, 0.5556], ["Ga", 0.3389, 0.1715, 0.5589], ["Ga", 0.4922, 0.5088, 0.5567], ["Ga", 0.6687, 0.8358, 0.5461], ["Ga", 0.5197, 0.9983, 0.5537], ["Ga", 0.6682, 0.3336, 0.5569], ["Ga", 0.828, 0.6627, 0.5576], ["Ga", 0.8105, 0.149, 0.5527], ["N", 0.1629, 0.6643, 0.5415], ["N", 0.3426, 0.0018, 0.545], ["N", 0.1678, 0.1668, 0.5452], ["N", 0.3212, 0.5017, 0.5444], ["N", 0.5009, 0.8306, 0.5395], ["N", 0.501, 0.3414, 0.545], ["N", 0.6654, 0.6662, 0.5423], ["N", 0.8384, 0.0002, 0.5406], ["N", 0.6613, 0.1729, 0.5396], ["N", 0.8318, 0.5008, 0.5433], ["N", 0.9991, 0.8305, 0.5436], ["N", 0.9859, 0.3252, 0.5446], ["Ga", 0.1657, 0.6644, 0.503], ["Ga", 0.3363, 0.003, 0.5041], ["Ga", 0.1675, 0.1675, 0.5056], ["Ga", 0.3312, 0.4995, 0.505], ["Ga", 0.4979, 0.8326, 0.5016], ["Ga", 0.5007, 0.3344, 0.5054], ["Ga", 0.6664, 0.6635, 0.5032], ["Ga", 0.8366, 0.0023, 0.5022], ["Ga", 0.6665, 0.1688, 0.5023], ["Ga", 0.8331, 0.4994, 0.5047], ["Ga", 0.9977, 0.8327, 0.504], ["Ga", 0.9991, 0.333, 0.5049], ["N", 0.0, 0.5, 0.4914], ["N", 0.1667, 0.8333, 0.4914], ["N", 0.0, 0.0, 0.4914], ["N", 0.1667, 0.3333, 0.4914], ["N", 0.3333, 0.6667, 0.4914], ["N", 0.3333, 0.1667, 0.4914], ["N", 0.5, 0.5, 0.4914], ["N", 0.6667, 0.8333, 0.4914], ["N", 0.5, 0.0, 0.4914], ["N", 0.6667, 0.3333, 0.4914], ["N", 0.8333, 0.6667, 0.4914], ["N", 0.8333, 0.1667, 0.4914], ["Ga", 0.0, 0.5, 0.4526], ["Ga", 0.1667, 0.8333, 0.4526], ["Ga", 0.0, 0.0, 0.4526], ["Ga", 0.1667, 0.3333, 0.4526], ["Ga", 0.3333, 0.6667, 0.4526], ["Ga", 0.3333, 0.1667, 0.4526], ["Ga", 0.5, 0.5, 0.4526], ["Ga", 0.6667, 0.8333, 0.4526], ["Ga", 0.5, 0.0, 0.4526], ["Ga", 0.6667, 0.3333, 0.4526], ["Ga", 0.8333, 0.6667, 0.4526], ["Ga", 0.8333, 0.1667, 0.4526], ["N", 0.1667, 0.6667, 0.44], ["N", 0.3333, 1.0, 0.44], ["N", 0.1667, 0.1667, 0.44], ["N", 0.3333, 0.5, 0.44], ["N", 0.5, 0.8333, 0.44], ["N", 0.5, 0.3333, 0.44], ["N", 0.6667, 0.6667, 0.44], ["N", 0.8333, 1.0, 0.44], ["N", 0.6667, 0.1667, 0.44], ["N", 0.8333, 0.5, 0.44], ["N", 0.0, 0.8333, 0.44], ["N", 1.0, 0.3333, 0.44], ["Ga", 0.1667, 0.6667, 0.4012], ["Ga", 0.3333, 1.0, 0.4012], ["Ga", 0.1667, 0.1667, 0.4012], ["Ga", 0.3333, 0.5, 0.4012], ["Ga", 0.5, 0.8333, 0.4012], ["Ga", 0.5, 0.3333, 0.4012], ["Ga", 0.6667, 0.6667, 0.4012], ["Ga", 0.8333, 1.0, 0.4012], ["Ga", 0.6667, 0.1667, 0.4012], ["Ga", 0.8333, 0.5, 0.4012], ["Ga", 0.0, 0.8333, 0.4012], ["Ga", 1.0, 0.3333, 0.4012], ["N", 0.0, 0.5, 0.3885], ["N", 0.1667, 0.8333, 0.3885], ["N", 0.0, 0.0, 0.3885], ["N", 0.1667, 0.3333, 0.3885], ["N", 0.3333, 0.6667, 0.3885], ["N", 0.3333, 0.1667, 0.3885], ["N", 0.5, 0.5, 0.3885], ["N", 0.6667, 0.8333, 0.3885], ["N", 0.5, 0.0, 0.3885], ["N", 0.6667, 0.3333, 0.3885], ["N", 0.8333, 0.6667, 0.3885], ["N", 0.8333, 0.1667, 0.3885], ["Ga", 0.0, 0.5, 0.3498], ["Ga", 0.1667, 0.8333, 0.3498], ["Ga", 0.0, 0.0, 0.3498], ["Ga", 0.1667, 0.3333, 0.3498], ["Ga", 0.3333, 0.6667, 0.3498], ["Ga", 0.3333, 0.1667, 0.3498], ["Ga", 0.5, 0.5, 0.3498], ["Ga", 0.6667, 0.8333, 0.3498], ["Ga", 0.5, 0.0, 0.3498], ["Ga", 0.6667, 0.3333, 0.3498], ["Ga", 0.8333, 0.6667, 0.3498], ["Ga", 0.8333, 0.1667, 0.3498], ["N", 0.1667, 0.6667, 0.3371], ["N", 0.3333, 1.0, 0.3371], ["N", 0.1667, 0.1667, 0.3371], ["N", 0.3333, 0.5, 0.3371], ["N", 0.5, 0.8333, 0.3371], ["N", 0.5, 0.3333, 0.3371], ["N", 0.6667, 0.6667, 0.3371], ["N", 0.8333, 1.0, 0.3371], ["N", 0.6667, 0.1667, 0.3371], ["N", 0.8333, 0.5, 0.3371], ["N", 0.0, 0.8333, 0.3371], ["N", 1.0, 0.3333, 0.3371], ["H", 0.3333, 1.0, 0.3169], ["H", 0.1667, 0.1667, 0.3169], ["H", 0.3333, 0.5, 0.3169], ["H", 0.5, 0.8333, 0.3169], ["H", 0.6667, 0.6667, 0.3169], ["H", 0.6667, 0.1667, 0.3169], ["H", 0.8333, 0.5, 0.3169], ["H", 0.0, 0.8333, 0.3169], ["H", 1.0, 0.3333, 0.3169], ["Ga", 0.0014, 0.5048, 0.9993], ["Ga", 0.1702, 0.8329, 0.008], ["Ga", 0.9988, 0.0013, 0.0099], ["Ga", 0.1678, 0.336, 0.0088], ["Ga", 0.3383, 0.6659, 0.9971], ["Ga", 0.3228, 0.1541, 0.9969], ["Ga", 0.4941, 0.4832, 0.9961], ["Ga", 0.6672, 0.8293, 0.9975], ["Ga", 0.5068, 0.0038, 0.9982], ["Ga", 0.6715, 0.3301, 0.9978], ["Ga", 0.8265, 0.6609, 0.9988], ["Ga", 0.8447, 0.1687, 0.9988], ["N", 0.1719, 0.6665, 0.0129], ["N", 0.337, 0.9995, 0.0131], ["N", 0.1681, 0.1677, 0.014], ["N", 0.3377, 0.5001, 0.0124], ["N", 0.5023, 0.8335, 0.0111], ["N", 0.4957, 0.3192, 0.011], ["N", 0.6587, 0.6579, 0.0111], ["N", 0.8303, 0.9963, 0.0139], ["N", 0.6759, 0.1666, 0.0118], ["N", 0.8334, 0.5003, 0.0125], ["N", 0.0003, 0.8322, 0.0129], ["N", 0.0022, 0.3388, 0.0137], ["Ga", 0.1677, 0.6638, 0.052], ["Ga", 0.3372, 0.0029, 0.052], ["Ga", 0.17, 0.1677, 0.0536], ["Ga", 0.3381, 0.5038, 0.0517], ["Ga", 0.5005, 0.8339, 0.0501], ["Ga", 0.5005, 0.3323, 0.05], ["Ga", 0.6647, 0.6653, 0.0502], ["Ga", 0.8286, 0.9993, 0.0525], ["Ga", 0.6675, 0.1673, 0.0506], ["Ga", 0.8323, 0.4992, 0.051], ["Ga", 0.998, 0.83, 0.0533], ["Ga", 0.9973, 0.3336, 0.0525], ["N", 0.0, 0.5, 0.0641], ["N", 0.1667, 0.8333, 0.0641], ["N", 0.0, 0.0, 0.0641], ["N", 0.1667, 0.3333, 0.0641], ["N", 0.3333, 0.6667, 0.0641], ["N", 0.3333, 0.1667, 0.0641], ["N", 0.5, 0.5, 0.0641], ["N", 0.6667, 0.8333, 0.0641], ["N", 0.5, 0.0, 0.0641], ["N", 0.6667, 0.3333, 0.0641], ["N", 0.8333, 0.6667, 0.0641], ["N", 0.8333, 0.1667, 0.0641], ["Ga", 0.0, 0.5, 0.1028], ["Ga", 0.1667, 0.8333, 0.1028], ["Ga", 0.0, 0.0, 0.1028], ["Ga", 0.1667, 0.3333, 0.1028], ["Ga", 0.3333, 0.6667, 0.1028], ["Ga", 0.3333, 0.1667, 0.1028], ["Ga", 0.5, 0.5, 0.1028], ["Ga", 0.6667, 0.8333, 0.1028], ["Ga", 0.5, 0.0, 0.1028], ["Ga", 0.6667, 0.3333, 0.1028], ["Ga", 0.8333, 0.6667, 0.1028], ["Ga", 0.8333, 0.1667, 0.1028], ["N", 0.1667, 0.6667, 0.1155], ["N", 0.3333, 1.0, 0.1155], ["N", 0.1667, 0.1667, 0.1155], ["N", 0.3333, 0.5, 0.1155], ["N", 0.5, 0.8333, 0.1155], ["N", 0.5, 0.3333, 0.1155], ["N", 0.6667, 0.6667, 0.1155], ["N", 0.8333, 1.0, 0.1155], ["N", 0.6667, 0.1667, 0.1155], ["N", 0.8333, 0.5, 0.1155], ["N", 0.0, 0.8333, 0.1155], ["N", 1.0, 0.3333, 0.1155], ["Ga", 0.1667, 0.6667, 0.1543], ["Ga", 0.3333, 1.0, 0.1543], ["Ga", 0.1667, 0.1667, 0.1543], ["Ga", 0.3333, 0.5, 0.1543], ["Ga", 0.5, 0.8333, 0.1543], ["Ga", 0.5, 0.3333, 0.1543], ["Ga", 0.6667, 0.6667, 0.1543], ["Ga", 0.8333, 1.0, 0.1543], ["Ga", 0.6667, 0.1667, 0.1543], ["Ga", 0.8333, 0.5, 0.1543], ["Ga", 0.0, 0.8333, 0.1543], ["Ga", 1.0, 0.3333, 0.1543], ["N", 0.0, 0.5, 0.1669], ["N", 0.1667, 0.8333, 0.1669], ["N", 0.0, 0.0, 0.1669], ["N", 0.1667, 0.3333, 0.1669], ["N", 0.3333, 0.6667, 0.1669], ["N", 0.3333, 0.1667, 0.1669], ["N", 0.5, 0.5, 0.1669], ["N", 0.6667, 0.8333, 0.1669], ["N", 0.5, 0.0, 0.1669], ["N", 0.6667, 0.3333, 0.1669], ["N", 0.8333, 0.6667, 0.1669], ["N", 0.8333, 0.1667, 0.1669], ["Ga", 0.0, 0.5, 0.2057], ["Ga", 0.1667, 0.8333, 0.2057], ["Ga", 0.0, 0.0, 0.2057], ["Ga", 0.1667, 0.3333, 0.2057], ["Ga", 0.3333, 0.6667, 0.2057], ["Ga", 0.3333, 0.1667, 0.2057], ["Ga", 0.5, 0.5, 0.2057], ["Ga", 0.6667, 0.8333, 0.2057], ["Ga", 0.5, 0.0, 0.2057], ["Ga", 0.6667, 0.3333, 0.2057], ["Ga", 0.8333, 0.6667, 0.2057], ["Ga", 0.8333, 0.1667, 0.2057], ["N", 0.1667, 0.6667, 0.2183], ["N", 0.3333, 1.0, 0.2183], ["N", 0.1667, 0.1667, 0.2183], ["N", 0.3333, 0.5, 0.2183], ["N", 0.5, 0.8333, 0.2183], ["N", 0.5, 0.3333, 0.2183], ["N", 0.6667, 0.6667, 0.2183], ["N", 0.8333, 1.0, 0.2183], ["N", 0.6667, 0.1667, 0.2183], ["N", 0.8333, 0.5, 0.2183], ["N", 0.0, 0.8333, 0.2183], ["N", 1.0, 0.3333, 0.2183], ["H", 0.3333, 1.0, 0.2385], ["H", 0.1667, 0.1667, 0.2385], ["H", 0.3333, 0.5, 0.2385], ["H", 0.5, 0.8333, 0.2385], ["H", 0.6667, 0.6667, 0.2385], ["H", 0.6667, 0.1667, 0.2385], ["H", 0.8333, 0.5, 0.2385], ["H", 0.0, 0.8333, 0.2385], ["H", 1.0, 0.3333, 0.2385], ["Ba", 0.5009, 0.5731, 0.6785], ["O", 0.3603, 0.1722, 0.5949], ["La", 0.7076, 0.043, 0.9374], ["O", 0.8472, 0.6913, 0.9635], ["O", 0.5331, 0.3813, 0.7022], ["Ba", 0.5209, 0.6452, 0.931], ["O", 0.8159, 0.8629, 0.7253], ["O", 0.7023, 0.8549, 0.9621], ["O", 0.5148, 0.8696, 0.9095], ["La", 0.8763, 0.2827, 0.6117], ["O", 0.4861, 0.5457, 0.5922], ["O", 0.6717, 0.2245, 0.8429], ["O", 0.1245, 0.1086, 0.6735], ["La", 0.7592, 0.4255, 0.6826], ["O", 0.4892, 0.7955, 0.6485], ["O", 0.7436, 0.15, 0.8947], ["La", 0.1342, 0.0997, 0.8208], ["Ba", 0.6277, 0.879, 0.7545], ["Ba", 0.122, 0.8581, 0.8737], ["La", 0.9883, 0.9557, 0.7607], ["O", 0.1174, 0.323, 0.5947], ["O", 0.3404, 0.5199, 0.8408], ["O", 0.1317, 0.9287, 0.7897], ["Ba", 0.4317, 0.3825, 0.8711], ["Ba", 0.7737, 0.3083, 0.7508], ["O", 0.8916, 0.9982, 0.9162], ["O", 0.9633, 0.9258, 0.8504], ["O", 0.2322, 0.6798, 0.771], ["La", 0.4819, 0.2373, 0.9379], ["O", 0.0285, 0.2534, 0.8427], ["O", 0.0443, 0.6089, 0.8503], ["Ba", 0.0047, 0.6475, 0.8015], ["Ba", 0.1453, 0.1418, 0.6224], ["O", 0.9573, 0.9659, 0.592], ["Ba", 0.6769, 0.0276, 0.6799], ["O", 0.178, 0.3586, 0.7322], ["Ba", 0.2884, 0.5652, 0.6178], ["La", 0.8008, 0.4206, 0.8691], ["O", 0.6888, 0.51, 0.8424], ["Ba", 0.3427, 0.9525, 0.7623], ["O", 0.4652, 0.0644, 0.6642], ["Ba", 0.7284, 0.7528, 0.8274], ["O", 0.5892, 0.3829, 0.7621], ["Ba", 0.2986, 0.8407, 0.937], ["La", 0.7938, 0.1568, 0.8126], ["O", 0.9004, 0.4304, 0.6451], ["O", 0.2513, 0.087, 0.9635], ["O", 0.7375, 0.5851, 0.6498], ["Ba", 0.1906, 0.4454, 0.7996], ["O", 0.3173, 0.1449, 0.8439], ["La", 0.2755, 0.5993, 0.7328], ["La", 0.355, 0.3128, 0.7457], ["O", 0.7919, 0.6393, 0.5929], ["O", 0.3372, 0.6515, 0.9615], ["Ba", 0.4516, 0.0096, 0.6145], ["La", 0.5401, 0.0206, 0.8747], ["O", 0.8306, 0.1008, 0.6387], ["O", 0.5071, 0.0305, 0.9624], ["La", 0.569, 0.424, 0.6153], ["O", 0.2542, 0.0776, 0.7271], ["O", 0.029, 0.7918, 0.9195], ["O", 0.0214, 0.5259, 0.964], ["La", 0.3214, 0.8016, 0.6751], ["O", 0.3984, 0.0662, 0.9043], ["La", 0.9526, 0.6436, 0.6244], ["O", 0.0166, 0.5265, 0.5927], ["O", 0.8076, 0.2609, 0.7014], ["O", 0.9891, 0.4607, 0.9033], ["O", 0.6172, 0.0824, 0.7771], ["O", 0.2506, 0.5667, 0.6833], ["O", 0.4277, 0.8435, 0.7178], ["La", 0.9749, 0.9183, 0.9465], ["O", 0.4806, 0.5919, 0.74], ["La", 0.8681, 0.5325, 0.9344], ["O", 0.9061, 0.173, 0.9652], ["Ba", 0.9877, 0.8551, 0.6897], ["O", 0.6528, 0.4144, 0.9052], ["La", 0.7025, 0.6017, 0.742], ["O", 0.8249, 0.7285, 0.7778], ["O", 0.7002, 0.9662, 0.8466], ["O", 0.6905, 0.3388, 0.9617], ["Ba", 0.0564, 0.2995, 0.687], ["Ba", 0.7176, 0.8531, 0.6133], ["O", 0.8812, 0.0283, 0.7872], ["La", 0.1617, 0.486, 0.8685], ["O", 0.2713, 0.266, 0.7874], ["Ba", 0.5379, 0.3025, 0.8113], ["O", 0.4567, 0.4309, 0.9615], ["O", 0.8649, 0.5941, 0.7128], ["O", 0.9173, 0.3761, 0.7922], ["O", 0.2877, 0.4506, 0.9009], ["O", 0.6703, 0.0311, 0.5805], ["Ba", 0.1252, 0.3939, 0.9411], ["O", 0.3977, 0.3634, 0.6476], ["La", 0.3531, 0.1759, 0.6831], ["La", 0.8916, 0.0719, 0.8741], ["O", 0.6809, 0.3073, 0.5932], ["O", 0.3557, 0.7718, 0.5873], ["O", 0.1323, 0.7994, 0.6523]]}, "structure_after_r2scan": {"lattice_angstrom": [[9.567, 5.524, 0.0], [-9.567, 5.524, 0.0], [0.0, 0.0, 50.512]], "sites_fractional": [["Ga", 0.998, 0.5025, 0.5572], ["Ga", 0.1703, 0.8318, 0.5501], ["Ga", 0.9986, 0.9968, 0.5574], ["Ga", 0.1558, 0.3282, 0.5591], ["Ga", 0.3333, 0.6791, 0.5553], ["Ga", 0.3427, 0.1714, 0.5588], ["Ga", 0.4954, 0.5122, 0.5571], ["Ga", 0.669, 0.8487, 0.5509], ["Ga", 0.5107, 0.9905, 0.5528], ["Ga", 0.6708, 0.3316, 0.5571], ["Ga", 0.8271, 0.6634, 0.5579], ["Ga", 0.814, 0.1466, 0.5519], ["N", 0.162, 0.6629, 0.5414], ["N", 0.3406, 0.0008, 0.5442], ["N", 0.1704, 0.1666, 0.5453], ["N", 0.3221, 0.5008, 0.5446], ["N", 0.4975, 0.8267, 0.5385], ["N", 0.505, 0.3434, 0.5451], ["N", 0.6665, 0.6752, 0.5436], ["N", 0.8432, 0.0009, 0.5396], ["N", 0.6604, 0.1677, 0.5404], ["N", 0.832, 0.5006, 0.5434], ["N", 0.0002, 0.83, 0.5439], ["N", 0.9874, 0.3257, 0.5447], ["Ga", 0.1658, 0.6646, 0.5033], ["Ga", 0.3355, 0.0023, 0.5041], ["Ga", 0.1674, 0.1673, 0.5059], ["Ga", 0.3313, 0.4997, 0.5054], ["Ga", 0.4992, 0.832, 0.5016], ["Ga", 0.5013, 0.3351, 0.5057], ["Ga", 0.6666, 0.6668, 0.5046], ["Ga", 0.8355, 0.0004, 0.5022], ["Ga", 0.6662, 0.1683, 0.5028], ["Ga", 0.8332, 0.4999, 0.505], ["Ga", 0.998, 0.8327, 0.5044], ["Ga", 0.9991, 0.3329, 0.5052], ["N", 0.0, 0.5, 0.4914], ["N", 0.1667, 0.8333, 0.4914], ["N", 0.0, 0.0, 0.4914], ["N", 0.1667, 0.3333, 0.4914], ["N", 0.3333, 0.6667, 0.4914], ["N", 0.3333, 0.1667, 0.4914], ["N", 0.5, 0.5, 0.4914], ["N", 0.6667, 0.8333, 0.4914], ["N", 0.5, 0.0, 0.4914], ["N", 0.6667, 0.3333, 0.4914], ["N", 0.8333, 0.6667, 0.4914], ["N", 0.8333, 0.1667, 0.4914], ["Ga", 0.0, 0.5, 0.4526], ["Ga", 0.1667, 0.8333, 0.4526], ["Ga", 0.0, 0.0, 0.4526], ["Ga", 0.1667, 0.3333, 0.4526], ["Ga", 0.3333, 0.6667, 0.4526], ["Ga", 0.3333, 0.1667, 0.4526], ["Ga", 0.5, 0.5, 0.4526], ["Ga", 0.6667, 0.8333, 0.4526], ["Ga", 0.5, 0.0, 0.4526], ["Ga", 0.6667, 0.3333, 0.4526], ["Ga", 0.8333, 0.6667, 0.4526], ["Ga", 0.8333, 0.1667, 0.4526], ["N", 0.1667, 0.6667, 0.44], ["N", 0.3333, 1.0, 0.44], ["N", 0.1667, 0.1667, 0.44], ["N", 0.3333, 0.5, 0.44], ["N", 0.5, 0.8333, 0.44], ["N", 0.5, 0.3333, 0.44], ["N", 0.6667, 0.6667, 0.44], ["N", 0.8333, 1.0, 0.44], ["N", 0.6667, 0.1667, 0.44], ["N", 0.8333, 0.5, 0.44], ["N", 0.0, 0.8333, 0.44], ["N", 1.0, 0.3333, 0.44], ["Ga", 0.1667, 0.6667, 0.4012], ["Ga", 0.3333, 1.0, 0.4012], ["Ga", 0.1667, 0.1667, 0.4012], ["Ga", 0.3333, 0.5, 0.4012], ["Ga", 0.5, 0.8333, 0.4012], ["Ga", 0.5, 0.3333, 0.4012], ["Ga", 0.6667, 0.6667, 0.4012], ["Ga", 0.8333, 1.0, 0.4012], ["Ga", 0.6667, 0.1667, 0.4012], ["Ga", 0.8333, 0.5, 0.4012], ["Ga", 0.0, 0.8333, 0.4012], ["Ga", 1.0, 0.3333, 0.4012], ["N", 0.0, 0.5, 0.3885], ["N", 0.1667, 0.8333, 0.3885], ["N", 0.0, 0.0, 0.3885], ["N", 0.1667, 0.3333, 0.3885], ["N", 0.3333, 0.6667, 0.3885], ["N", 0.3333, 0.1667, 0.3885], ["N", 0.5, 0.5, 0.3885], ["N", 0.6667, 0.8333, 0.3885], ["N", 0.5, 0.0, 0.3885], ["N", 0.6667, 0.3333, 0.3885], ["N", 0.8333, 0.6667, 0.3885], ["N", 0.8333, 0.1667, 0.3885], ["Ga", 0.0, 0.5, 0.3498], ["Ga", 0.1667, 0.8333, 0.3498], ["Ga", 0.0, 0.0, 0.3498], ["Ga", 0.1667, 0.3333, 0.3498], ["Ga", 0.3333, 0.6667, 0.3498], ["Ga", 0.3333, 0.1667, 0.3498], ["Ga", 0.5, 0.5, 0.3498], ["Ga", 0.6667, 0.8333, 0.3498], ["Ga", 0.5, 0.0, 0.3498], ["Ga", 0.6667, 0.3333, 0.3498], ["Ga", 0.8333, 0.6667, 0.3498], ["Ga", 0.8333, 0.1667, 0.3498], ["N", 0.1667, 0.6667, 0.3371], ["N", 0.3333, 1.0, 0.3371], ["N", 0.1667, 0.1667, 0.3371], ["N", 0.3333, 0.5, 0.3371], ["N", 0.5, 0.8333, 0.3371], ["N", 0.5, 0.3333, 0.3371], ["N", 0.6667, 0.6667, 0.3371], ["N", 0.8333, 1.0, 0.3371], ["N", 0.6667, 0.1667, 0.3371], ["N", 0.8333, 0.5, 0.3371], ["N", 0.0, 0.8333, 0.3371], ["N", 1.0, 0.3333, 0.3371], ["H", 0.3333, 1.0, 0.3169], ["H", 0.1667, 0.1667, 0.3169], ["H", 0.3333, 0.5, 0.3169], ["H", 0.5, 0.8333, 0.3169], ["H", 0.6667, 0.6667, 0.3169], ["H", 0.6667, 0.1667, 0.3169], ["H", 0.8333, 0.5, 0.3169], ["H", 0.0, 0.8333, 0.3169], ["H", 1.0, 0.3333, 0.3169], ["Ga", 0.0011, 0.5065, 0.9991], ["Ga", 0.1701, 0.8356, 0.0068], ["Ga", 0.9993, 0.004, 0.0083], ["Ga", 0.1665, 0.3367, 0.0071], ["Ga", 0.338, 0.6677, 0.9969], ["Ga", 0.3234, 0.1553, 0.997], ["Ga", 0.4936, 0.4851, 0.996], ["Ga", 0.6669, 0.831, 0.9974], ["Ga", 0.5071, 0.0053, 0.9981], ["Ga", 0.6724, 0.3322, 0.9976], ["Ga", 0.8276, 0.6638, 0.9987], ["Ga", 0.845, 0.1702, 0.9992], ["N", 0.1716, 0.6692, 0.0128], ["N", 0.3377, 0.001, 0.0132], ["N", 0.1683, 0.1698, 0.014], ["N", 0.3367, 0.501, 0.0124], ["N", 0.5022, 0.835, 0.0114], ["N", 0.4962, 0.3209, 0.0109], ["N", 0.6591, 0.6594, 0.0112], ["N", 0.8305, 0.9971, 0.014], ["N", 0.6762, 0.1686, 0.012], ["N", 0.8336, 0.5025, 0.0126], ["N", 0.0006, 0.8349, 0.0132], ["N", 0.0026, 0.3411, 0.0139], ["Ga", 0.1678, 0.6647, 0.0515], ["Ga", 0.3368, 0.0024, 0.0517], ["Ga", 0.1696, 0.1681, 0.053], ["Ga", 0.3372, 0.5032, 0.0512], ["Ga", 0.5004, 0.8341, 0.0499], ["Ga", 0.5005, 0.3323, 0.0497], ["Ga", 0.6646, 0.6654, 0.0499], ["Ga", 0.8293, 0.9992, 0.0522], ["Ga", 0.6676, 0.1675, 0.0504], ["Ga", 0.8324, 0.4995, 0.0507], ["Ga", 0.9982, 0.8308, 0.0527], ["Ga", 0.9981, 0.3342, 0.0521], ["N", 0.0, 0.5, 0.0641], ["N", 0.1667, 0.8333, 0.0641], ["N", 0.0, 0.0, 0.0641], ["N", 0.1667, 0.3333, 0.0641], ["N", 0.3333, 0.6667, 0.0641], ["N", 0.3333, 0.1667, 0.0641], ["N", 0.5, 0.5, 0.0641], ["N", 0.6667, 0.8333, 0.0641], ["N", 0.5, 0.0, 0.0641], ["N", 0.6667, 0.3333, 0.0641], ["N", 0.8333, 0.6667, 0.0641], ["N", 0.8333, 0.1667, 0.0641], ["Ga", 0.0, 0.5, 0.1028], ["Ga", 0.1667, 0.8333, 0.1028], ["Ga", 0.0, 0.0, 0.1028], ["Ga", 0.1667, 0.3333, 0.1028], ["Ga", 0.3333, 0.6667, 0.1028], ["Ga", 0.3333, 0.1667, 0.1028], ["Ga", 0.5, 0.5, 0.1028], ["Ga", 0.6667, 0.8333, 0.1028], ["Ga", 0.5, 0.0, 0.1028], ["Ga", 0.6667, 0.3333, 0.1028], ["Ga", 0.8333, 0.6667, 0.1028], ["Ga", 0.8333, 0.1667, 0.1028], ["N", 0.1667, 0.6667, 0.1155], ["N", 0.3333, 1.0, 0.1155], ["N", 0.1667, 0.1667, 0.1155], ["N", 0.3333, 0.5, 0.1155], ["N", 0.5, 0.8333, 0.1155], ["N", 0.5, 0.3333, 0.1155], ["N", 0.6667, 0.6667, 0.1155], ["N", 0.8333, 1.0, 0.1155], ["N", 0.6667, 0.1667, 0.1155], ["N", 0.8333, 0.5, 0.1155], ["N", 0.0, 0.8333, 0.1155], ["N", 1.0, 0.3333, 0.1155], ["Ga", 0.1667, 0.6667, 0.1543], ["Ga", 0.3333, 1.0, 0.1543], ["Ga", 0.1667, 0.1667, 0.1543], ["Ga", 0.3333, 0.5, 0.1543], ["Ga", 0.5, 0.8333, 0.1543], ["Ga", 0.5, 0.3333, 0.1543], ["Ga", 0.6667, 0.6667, 0.1543], ["Ga", 0.8333, 1.0, 0.1543], ["Ga", 0.6667, 0.1667, 0.1543], ["Ga", 0.8333, 0.5, 0.1543], ["Ga", 0.0, 0.8333, 0.1543], ["Ga", 1.0, 0.3333, 0.1543], ["N", 0.0, 0.5, 0.1669], ["N", 0.1667, 0.8333, 0.1669], ["N", 0.0, 0.0, 0.1669], ["N", 0.1667, 0.3333, 0.1669], ["N", 0.3333, 0.6667, 0.1669], ["N", 0.3333, 0.1667, 0.1669], ["N", 0.5, 0.5, 0.1669], ["N", 0.6667, 0.8333, 0.1669], ["N", 0.5, 0.0, 0.1669], ["N", 0.6667, 0.3333, 0.1669], ["N", 0.8333, 0.6667, 0.1669], ["N", 0.8333, 0.1667, 0.1669], ["Ga", 0.0, 0.5, 0.2057], ["Ga", 0.1667, 0.8333, 0.2057], ["Ga", 0.0, 0.0, 0.2057], ["Ga", 0.1667, 0.3333, 0.2057], ["Ga", 0.3333, 0.6667, 0.2057], ["Ga", 0.3333, 0.1667, 0.2057], ["Ga", 0.5, 0.5, 0.2057], ["Ga", 0.6667, 0.8333, 0.2057], ["Ga", 0.5, 0.0, 0.2057], ["Ga", 0.6667, 0.3333, 0.2057], ["Ga", 0.8333, 0.6667, 0.2057], ["Ga", 0.8333, 0.1667, 0.2057], ["N", 0.1667, 0.6667, 0.2183], ["N", 0.3333, 1.0, 0.2183], ["N", 0.1667, 0.1667, 0.2183], ["N", 0.3333, 0.5, 0.2183], ["N", 0.5, 0.8333, 0.2183], ["N", 0.5, 0.3333, 0.2183], ["N", 0.6667, 0.6667, 0.2183], ["N", 0.8333, 1.0, 0.2183], ["N", 0.6667, 0.1667, 0.2183], ["N", 0.8333, 0.5, 0.2183], ["N", 0.0, 0.8333, 0.2183], ["N", 1.0, 0.3333, 0.2183], ["H", 0.3333, 1.0, 0.2385], ["H", 0.1667, 0.1667, 0.2385], ["H", 0.3333, 0.5, 0.2385], ["H", 0.5, 0.8333, 0.2385], ["H", 0.6667, 0.6667, 0.2385], ["H", 0.6667, 0.1667, 0.2385], ["H", 0.8333, 0.5, 0.2385], ["H", 0.0, 0.8333, 0.2385], ["H", 1.0, 0.3333, 0.2385], ["Ba", 0.498, 0.5658, 0.6782], ["O", 0.373, 0.1703, 0.5944], ["La", 0.7119, 0.0493, 0.9372], ["O", 0.855, 0.7003, 0.9639], ["O", 0.5219, 0.3674, 0.7017], ["Ba", 0.5198, 0.6495, 0.9302], ["O", 0.8048, 0.8575, 0.7256], ["O", 0.697, 0.8564, 0.9622], ["O", 0.5234, 0.8791, 0.91], ["La", 0.8837, 0.2801, 0.6122], ["O", 0.4869, 0.5434, 0.5928], ["O", 0.6707, 0.2321, 0.8426], ["O", 0.1113, 0.1049, 0.6713], ["La", 0.7502, 0.4139, 0.6826], ["O", 0.4852, 0.7866, 0.6472], ["O", 0.7468, 0.161, 0.8953], ["La", 0.135, 0.1049, 0.8205], ["Ba", 0.6164, 0.8704, 0.7559], ["Ba", 0.1292, 0.868, 0.8723], ["La", 0.9777, 0.9499, 0.7614], ["O", 0.1211, 0.3181, 0.5951], ["O", 0.3296, 0.5147, 0.8392], ["O", 0.1288, 0.9297, 0.7899], ["Ba", 0.4318, 0.3931, 0.8698], ["Ba", 0.7663, 0.3058, 0.7502], ["O", 0.9035, 0.0191, 0.917], ["O", 0.9652, 0.9321, 0.8509], ["O", 0.2333, 0.6839, 0.7698], ["La", 0.4892, 0.2484, 0.9368], ["O", 0.0221, 0.2539, 0.8419], ["O", 0.0396, 0.6128, 0.8495], ["Ba", 0.0039, 0.6482, 0.8001], ["Ba", 0.1585, 0.1348, 0.6211], ["O", 0.9549, 0.9691, 0.592], ["Ba", 0.6681, 0.0145, 0.6828], ["O", 0.1725, 0.3558, 0.7316], ["Ba", 0.2875, 0.5661, 0.6176], ["La", 0.8001, 0.4316, 0.8678], ["O", 0.6822, 0.5165, 0.843], ["Ba", 0.336, 0.9504, 0.761], ["O", 0.4617, 0.0562, 0.6649], ["Ba", 0.7353, 0.7653, 0.8265], ["O", 0.5803, 0.3802, 0.7615], ["Ba", 0.3037, 0.8467, 0.9358], ["La", 0.7899, 0.1579, 0.8121], ["O", 0.9067, 0.4242, 0.6458], ["O", 0.2429, 0.081, 0.9648], ["O", 0.7277, 0.57, 0.6489], ["Ba", 0.1859, 0.4443, 0.7972], ["O", 0.3148, 0.1486, 0.8446], ["La", 0.273, 0.5964, 0.7316], ["La", 0.3474, 0.3057, 0.7445], ["O", 0.795, 0.6373, 0.5932], ["O", 0.3368, 0.6535, 0.9615], ["Ba", 0.4932, 0.0122, 0.6163], ["La", 0.5467, 0.0346, 0.8744], ["O", 0.7742, 0.0831, 0.6363], ["O", 0.5087, 0.0344, 0.9628], ["La", 0.5665, 0.4144, 0.6148], ["O", 0.235, 0.0608, 0.7247], ["O", 0.0351, 0.7992, 0.9188], ["O", 0.0209, 0.5291, 0.9641], ["La", 0.3164, 0.7955, 0.6738], ["O", 0.4011, 0.0742, 0.905], ["La", 0.9491, 0.6349, 0.6257], ["O", 0.0224, 0.5276, 0.593], ["O", 0.8032, 0.2534, 0.7015], ["O", 0.9939, 0.474, 0.9035], ["O", 0.6128, 0.0803, 0.7766], ["O", 0.2504, 0.5626, 0.6823], ["O", 0.4239, 0.8387, 0.7162], ["La", 0.9853, 0.927, 0.9453], ["O", 0.4719, 0.582, 0.739], ["La", 0.8726, 0.5422, 0.9338], ["O", 0.9134, 0.175, 0.9665], ["Ba", 0.9985, 0.8628, 0.6929], ["O", 0.654, 0.4234, 0.9061], ["La", 0.696, 0.5981, 0.7415], ["O", 0.8222, 0.7234, 0.7774], ["O", 0.6979, 0.9715, 0.8472], ["O", 0.6942, 0.3441, 0.9619], ["Ba", 0.051, 0.3003, 0.6865], ["Ba", 0.72, 0.8378, 0.616], ["O", 0.865, 0.0128, 0.7892], ["La", 0.1563, 0.4871, 0.8666], ["O", 0.2713, 0.2659, 0.7867], ["Ba", 0.5332, 0.306, 0.8106], ["O", 0.4549, 0.4331, 0.9616], ["O", 0.8543, 0.5819, 0.7127], ["O", 0.9157, 0.3766, 0.7912], ["O", 0.2877, 0.4621, 0.8998], ["O", 0.6696, 0.9959, 0.5772], ["Ba", 0.1205, 0.3976, 0.9391], ["O", 0.3975, 0.3524, 0.6468], ["La", 0.3438, 0.1668, 0.6817], ["La", 0.8914, 0.0762, 0.8738], ["O", 0.6896, 0.2993, 0.5928], ["O", 0.3558, 0.7756, 0.5865], ["O", 0.1209, 0.7958, 0.6538]]}, "definitions": "The barrier for holes is the channel's valence edge less the insulator's, and that for electrons is the insulator's conduction edge less the channel's. By our own rule, the glass's valence edge passes over one filled level for every 20 anions, which in oxides usually puts it 0.2 to 0.7 eV under the highest, and with nitrogen can put it further. Its conduction edge passes over up to as many empty levels that are spread over fewer than ten atoms.", "run_times": ["r²SCAN and HSE06 on the channel's crystal (4 atoms): 11 s on 16 vCPUs (Intel Xeon).", "melt, quench and vibrations of the glass with PET-MAD, 6 runs (90 atoms): 2,168 to 2,321 s each on 4 vCPUs (AMD EPYC).", "r²SCAN relaxation of the glass in the DFT code, 6 runs (90 atoms): 273 to 904 s each on 16 vCPUs (AMD EPYC, Intel Xeon).", "levels of the glass in the DFT code, once with HSE06 and twice with dielectric-dependent PBE0, 6 runs (90 atoms): 292 to 607 s each on 16 vCPUs (AMD EPYC, Intel Xeon).", "melt and quench of the insulator on the channel with PET-MAD, 10 runs (267 atoms): 807 to 1,455 s each on 16 vCPUs (AMD EPYC).", "r²SCAN relaxation of the stack in the DFT code, 10 runs (357 atoms): 957 to 1,558 s each on 16 vCPUs (Intel Xeon)."]}